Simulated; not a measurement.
{"formula": "Sb2Te3", "space_group": "R-3m", "property": "a calculation that gave no result", "of": "the electronic permittivity and Born charges in a chosen functional, on the same structure", "method": {"name": "the electrons' response, starting from the crystal as relaxed in r²SCAN+rVV10", "program": "our DFT code", "settings": {"functional": "hse06"}, "in_general": "Perturbation theory in the chosen functional, with no U, gives the electrons' response to a uniform field, with local fields and exchange and correlation. The structure and magnetic order stay the ground state's, so a difference between functionals is the electrons' alone. Against about 20 crystals' measurements, the mean permittivity in PBEsol was typically 10% high, in r²SCAN 4% high and in HSE06 2% off, more at narrow gaps. Our DFT code, or in a repeat VASP, gives the permittivity and the Born charges, and our own scripts impose the crystal's symmetry and the charges' sum rule, and take square roots for the indices."}, "notes": ["Its times may leave out other runs that it had begun."], "structure": {"cell": {"a": 4.284, "c": 31}, "sites": [["Sb", "6c", 0, 0, 0.3971], ["Te", "3a", 0, 0, 0], ["Te", "6c", 0, 0, 0.2148]], "relaxed_in": "r²SCAN+rVV10", "starting_structure": "a measured one from the Crystallography Open Database"}, "notes_on_the_results": {"notes": ["It was stopped before it finished."]}, "run_times": {"this_calculation": ["Our DFT code, HSE06 single point (5 atoms, 50 k-points): 31 s on 16 vCPUs (Intel Xeon).", "Our DFT code, HSE06 DFPT permittivity and Born charges with their ground state (5 atoms, 50 k-points): 6.1 min on 16 vCPUs (Intel Xeon).", "Our DFT code, HSE06 DFPT permittivity and Born charges with their ground state, unfinished (5 atoms, 256 k-points): 5.0 h on 16 vCPUs (AMD EPYC).", "Together these used 82 vCPU-hours."]}}